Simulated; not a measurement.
{"series": "Guests in Ru, on the host's site", "what_changes": "the guest", "about": "These values are gathered from the members' own records, and the series may have further members that aren't given here. A pair of members is compared in the methods that have both. The methods disagree on it if two put it in opposite orders, each by more than any stated margin, and it's otherwise too close to tell if one is within that margin. Signs are counted likewise. A percentage is null where the mean size is within the margin. Agreement between methods doesn't show that they're right.", "quantities": [{"quantity": "the solution energy from the guest's element, with the replaced atom going to its own pure element, in eV", "methods_and_checks": ["Calculated in the DFT code at 0 K, at r²SCAN's structures, which began from a learned potential's search. The other methods are single points. These solution energies haven't been checked against measurements."], "members": [{"member": "Li", "r²SCAN": 1.04, "PBEsol": 1.16, "RPBE": 0.96, "optB86b-vdW": 1.08}, {"member": "Be", "r²SCAN": 0.49, "PBEsol": 0.54, "RPBE": 0.42, "optB86b-vdW": 0.54}, {"member": "Na", "r²SCAN": 3.11, "PBEsol": 3.39, "RPBE": 3.2, "optB86b-vdW": 3.16}, {"member": "Al", "r²SCAN": -0.77, "PBEsol": -0.63, "RPBE": -0.71, "optB86b-vdW": -0.64}, {"member": "Si", "r²SCAN": -0.54, "PBEsol": -0.65, "RPBE": -0.5, "optB86b-vdW": -0.44}, {"member": "K", "r²SCAN": 6.61, "PBEsol": 6.63, "RPBE": 6.69, "optB86b-vdW": 6.31}, {"member": "Ca", "r²SCAN": 2.59, "PBEsol": 2.66, "RPBE": 2.65, "optB86b-vdW": 2.4}, {"member": "Sc", "r²SCAN": -0.39, "PBEsol": -0.24, "RPBE": -0.25, "optB86b-vdW": -0.38}, {"member": "Ti", "r²SCAN": -1.18, "PBEsol": -1.06, "RPBE": -1.04, "optB86b-vdW": -1.1}, {"member": "Co", "r²SCAN": 0.59, "PBEsol": 0.38, "RPBE": 0.4, "optB86b-vdW": 0.38}, {"member": "Ni", "r²SCAN": 0.49, "PBEsol": 0.43, "RPBE": 0.38, "optB86b-vdW": 0.4}, {"member": "Cu", "r²SCAN": 0.94, "PBEsol": 0.98, "RPBE": 0.89, "optB86b-vdW": 0.94}, {"member": "Y", "r²SCAN": 1.31, "PBEsol": 1.4, "RPBE": 1.3, "optB86b-vdW": 1.2}, {"member": "Mo", "r²SCAN": -0.24, "PBEsol": -0.26, "RPBE": -0.24, "optB86b-vdW": -0.26}, {"member": "Rh", "r²SCAN": 0.0, "PBEsol": -0.02, "RPBE": -0.01, "optB86b-vdW": -0.02}, {"member": "Ag", "r²SCAN": 2.0, "PBEsol": 1.89, "RPBE": 1.93, "optB86b-vdW": 1.87}, {"member": "Cd", "r²SCAN": 1.7, "PBEsol": 1.74, "RPBE": 1.77, "optB86b-vdW": 1.68}, {"member": "Sb", "r²SCAN": 0.75, "PBEsol": 0.72, "RPBE": 0.79, "optB86b-vdW": 0.83}, {"member": "Hf", "r²SCAN": -0.7, "PBEsol": -0.54, "RPBE": -0.57, "optB86b-vdW": -0.63}, {"member": "W", "r²SCAN": -0.25, "PBEsol": -0.28, "RPBE": -0.27, "optB86b-vdW": -0.28}, {"member": "Os", "r²SCAN": -0.03, "PBEsol": -0.03, "RPBE": -0.03, "optB86b-vdW": -0.03}, {"member": "Ir", "r²SCAN": -0.26, "PBEsol": -0.25, "RPBE": -0.25, "optB86b-vdW": -0.25}], "agreement": {"margin": 0.05, "PBEsol against r²SCAN": {"on_each_member's_sign": {"agree": 20, "disagree": 0, "too_close_to_tell": 2}, "on_each_pair's_order": {"agree": 219, "disagree": 2, "too_close_to_tell": 10}, "mean_difference": 0.0318, "mean_absolute_difference_as_percent_of_the_mean_size": 7.2, "mean_absolute_difference_in_changes_between_members_as_percent_of_their_mean_size": 7.1}, "RPBE against r²SCAN": {"on_each_member's_sign": {"agree": 20, "disagree": 0, "too_close_to_tell": 2}, "on_each_pair's_order": {"agree": 221, "disagree": 0, "too_close_to_tell": 10}, "mean_difference": 0.0114, "mean_absolute_difference_as_percent_of_the_mean_size": 5.7, "mean_absolute_difference_in_changes_between_members_as_percent_of_their_mean_size": 5.6}, "optB86b-vdW against r²SCAN": {"on_each_member's_sign": {"agree": 20, "disagree": 0, "too_close_to_tell": 2}, "on_each_pair's_order": {"agree": 223, "disagree": 1, "too_close_to_tell": 7}, "mean_difference": -0.0227, "mean_absolute_difference_as_percent_of_the_mean_size": 6.7, "mean_absolute_difference_in_changes_between_members_as_percent_of_their_mean_size": 7.0}}}, {"quantity": "the migration barrier of the guest and a vacancy as a pair, along the easiest direction, in eV", "methods_and_checks": ["Calculated in the DFT code at 0 K, at r²SCAN's structures, which began from a learned potential's search. The other methods are single points. In metals, solutes' activation energies by vacancies were on average 6% off the measured ones, and their differences 74%. That misses our mark for the differences."], "members": [{"member": "Li", "r²SCAN": 1.94, "PBEsol": 2.01, "RPBE": 1.81, "optB86b-vdW": 1.88}, {"member": "Be", "r²SCAN": 1.63, "PBEsol": 1.7, "RPBE": 1.49, "optB86b-vdW": 1.58}, {"member": "Na", "r²SCAN": 2.22, "PBEsol": 2.32, "RPBE": 2.05, "optB86b-vdW": 2.18}, {"member": "Al", "r²SCAN": 2.1, "PBEsol": 2.2, "RPBE": 1.94, "optB86b-vdW": 2.07}, {"member": "Si", "r²SCAN": 1.75, "PBEsol": 1.85, "RPBE": 1.6, "optB86b-vdW": 1.74}, {"member": "K", "r²SCAN": 2.68, "PBEsol": 2.79, "RPBE": 2.45, "optB86b-vdW": 2.6}, {"member": "Ca", "r²SCAN": 2.32, "PBEsol": 2.4, "RPBE": 2.13, "optB86b-vdW": 2.27}, {"member": "Sc", "r²SCAN": 2.25, "PBEsol": 2.33, "RPBE": 2.07, "optB86b-vdW": 2.2}, {"member": "Ti", "r²SCAN": 2.28, "PBEsol": 2.34, "RPBE": 2.11, "optB86b-vdW": 2.2}, {"member": "Co", "r²SCAN": 2.01, "PBEsol": 2.13, "RPBE": 1.91, "optB86b-vdW": 2.03}, {"member": "Ni", "r²SCAN": 2.05, "PBEsol": 2.11, "RPBE": 1.91, "optB86b-vdW": 2.02}, {"member": "Cu", "r²SCAN": 2.09, "PBEsol": 2.17, "RPBE": 1.95, "optB86b-vdW": 2.06}, {"member": "Y", "r²SCAN": 2.36, "PBEsol": 2.44, "RPBE": 2.16, "optB86b-vdW": 2.31}, {"member": "Mo", "r²SCAN": 2.33, "PBEsol": 2.4, "RPBE": 2.13, "optB86b-vdW": 2.27}, {"member": "Ru (the host's own)", "r²SCAN": 2.34, "PBEsol": 2.41, "RPBE": 2.15, "optB86b-vdW": 2.29}, {"member": "Rh", "r²SCAN": 2.35, "PBEsol": 2.42, "RPBE": 2.15, "optB86b-vdW": 2.3}, {"member": "Ag", "r²SCAN": 2.32, "PBEsol": 2.4, "RPBE": 2.12, "optB86b-vdW": 2.28}, {"member": "Cd", "r²SCAN": 2.35, "PBEsol": 2.42, "RPBE": 2.16, "optB86b-vdW": 2.31}, {"member": "Sb", "r²SCAN": 2.52, "PBEsol": 2.6, "RPBE": 2.32, "optB86b-vdW": 2.49}, {"member": "Hf", "r²SCAN": 2.28, "PBEsol": 2.36, "RPBE": 2.09, "optB86b-vdW": 2.22}, {"member": "W", "r²SCAN": 2.34, "PBEsol": 2.42, "RPBE": 2.14, "optB86b-vdW": 2.28}, {"member": "Os", "r²SCAN": 2.7, "PBEsol": 2.76, "RPBE": 2.49, "optB86b-vdW": 2.6}, {"member": "Ir", "r²SCAN": 2.56, "PBEsol": 2.64, "RPBE": 2.35, "optB86b-vdW": 2.5}], "agreement": {"margin": 0.05, "PBEsol against r²SCAN": {"on_each_member's_sign": {"agree": 23, "disagree": 0}, "on_each_pair's_order": {"agree": 205, "disagree": 0, "too_close_to_tell": 48}, "mean_difference": 0.0804, "mean_absolute_difference_as_percent_of_the_mean_size": 3.6, "mean_absolute_difference_in_changes_between_members_as_percent_of_their_mean_size": 5.9}, "RPBE against r²SCAN": {"on_each_member's_sign": {"agree": 23, "disagree": 0}, "on_each_pair's_order": {"agree": 199, "disagree": 0, "too_close_to_tell": 54}, "mean_difference": -0.178, "mean_absolute_difference_as_percent_of_the_mean_size": 7.9, "mean_absolute_difference_in_changes_between_members_as_percent_of_their_mean_size": 12.3}, "optB86b-vdW against r²SCAN": {"on_each_member's_sign": {"agree": 23, "disagree": 0}, "on_each_pair's_order": {"agree": 205, "disagree": 0, "too_close_to_tell": 48}, "mean_difference": -0.0474, "mean_absolute_difference_as_percent_of_the_mean_size": 2.2, "mean_absolute_difference_in_changes_between_members_as_percent_of_their_mean_size": 9.0}}}, {"quantity": "the activation energy with equilibrium vacancies, in eV", "methods_and_checks": ["Calculated in the DFT code at 0 K, at r²SCAN's structures, which began from a learned potential's search. The other methods are single points. In metals, solutes' activation energies by vacancies were on average 6% off the measured ones, and their differences 74%. That misses our mark for the differences."], "members": [{"member": "Li", "r²SCAN": 4.56, "PBEsol": 4.83, "RPBE": 4.25, "optB86b-vdW": 4.61}, {"member": "Be", "r²SCAN": 4.27, "PBEsol": 4.55, "RPBE": 3.97, "optB86b-vdW": 4.33}, {"member": "Na", "r²SCAN": 4.55, "PBEsol": 4.84, "RPBE": 4.19, "optB86b-vdW": 4.62}, {"member": "Al", "r²SCAN": 4.71, "PBEsol": 4.98, "RPBE": 4.37, "optB86b-vdW": 4.75}, {"member": "Si", "r²SCAN": 4.26, "PBEsol": 4.56, "RPBE": 3.94, "optB86b-vdW": 4.34}, {"member": "K", "r²SCAN": 3.9, "PBEsol": 4.22, "RPBE": 3.62, "optB86b-vdW": 4.02}, {"member": "Ca", "r²SCAN": 4.28, "PBEsol": 4.56, "RPBE": 3.94, "optB86b-vdW": 4.36}, {"member": "Sc", "r²SCAN": 4.7, "PBEsol": 4.98, "RPBE": 4.34, "optB86b-vdW": 4.76}, {"member": "Ti", "r²SCAN": 5.01, "PBEsol": 5.29, "RPBE": 4.66, "optB86b-vdW": 5.04}, {"member": "Co", "r²SCAN": 4.71, "PBEsol": 5.06, "RPBE": 4.46, "optB86b-vdW": 4.86}, {"member": "Ni", "r²SCAN": 4.72, "PBEsol": 5.0, "RPBE": 4.42, "optB86b-vdW": 4.81}, {"member": "Cu", "r²SCAN": 4.67, "PBEsol": 4.96, "RPBE": 4.37, "optB86b-vdW": 4.76}, {"member": "Y", "r²SCAN": 4.25, "PBEsol": 4.53, "RPBE": 3.93, "optB86b-vdW": 4.34}, {"member": "Mo", "r²SCAN": 5.13, "PBEsol": 5.43, "RPBE": 4.77, "optB86b-vdW": 5.18}, {"member": "Ru (the host's own)", "r²SCAN": 5.16, "PBEsol": 5.45, "RPBE": 4.79, "optB86b-vdW": 5.23}, {"member": "Rh", "r²SCAN": 5.04, "PBEsol": 5.34, "RPBE": 4.69, "optB86b-vdW": 5.12}, {"member": "Ag", "r²SCAN": 4.71, "PBEsol": 5.01, "RPBE": 4.36, "optB86b-vdW": 4.8}, {"member": "Cd", "r²SCAN": 4.65, "PBEsol": 4.93, "RPBE": 4.31, "optB86b-vdW": 4.74}, {"member": "Sb", "r²SCAN": 4.65, "PBEsol": 4.94, "RPBE": 4.32, "optB86b-vdW": 4.73}, {"member": "Hf", "r²SCAN": 4.75, "PBEsol": 5.02, "RPBE": 4.39, "optB86b-vdW": 4.79}, {"member": "W", "r²SCAN": 5.15, "PBEsol": 5.45, "RPBE": 4.78, "optB86b-vdW": 5.2}, {"member": "Os", "r²SCAN": 5.49, "PBEsol": 5.78, "RPBE": 5.11, "optB86b-vdW": 5.51}, {"member": "Ir", "r²SCAN": 5.27, "PBEsol": 5.57, "RPBE": 4.91, "optB86b-vdW": 5.33}], "agreement": {"margin": 0.05, "PBEsol against r²SCAN": {"on_each_member's_sign": {"agree": 23, "disagree": 0}, "on_each_pair's_order": {"agree": 215, "disagree": 0, "too_close_to_tell": 38}, "mean_difference": 0.291, "mean_absolute_difference_as_percent_of_the_mean_size": 6.2, "mean_absolute_difference_in_changes_between_members_as_percent_of_their_mean_size": 4.2}, "RPBE against r²SCAN": {"on_each_member's_sign": {"agree": 23, "disagree": 0}, "on_each_pair's_order": {"agree": 213, "disagree": 0, "too_close_to_tell": 40}, "mean_difference": -0.335, "mean_absolute_difference_as_percent_of_the_mean_size": 7.1, "mean_absolute_difference_in_changes_between_members_as_percent_of_their_mean_size": 8.4}, "optB86b-vdW against r²SCAN": {"on_each_member's_sign": {"agree": 23, "disagree": 0}, "on_each_pair's_order": {"agree": 213, "disagree": 0, "too_close_to_tell": 40}, "mean_difference": 0.0713, "mean_absolute_difference_as_percent_of_the_mean_size": 1.5, "mean_absolute_difference_in_changes_between_members_as_percent_of_their_mean_size": 7.5}}}, {"quantity": "the binding energy of the lowest pair of the guest and a vacancy, positive where they attract, in eV", "methods_and_checks": ["Calculated in the DFT code at 0 K, at r²SCAN's structures, which began from a learned potential's search. The other methods are single points. In metals, solutes' activation energies by vacancies were on average 6% off the measured ones, and their differences 74%. That misses our mark for the differences."], "members": [{"member": "Li", "r²SCAN": 0.2, "PBEsol": 0.22, "RPBE": 0.2, "optB86b-vdW": 0.21}, {"member": "Be", "r²SCAN": 0.17, "PBEsol": 0.19, "RPBE": 0.17, "optB86b-vdW": 0.19}, {"member": "Na", "r²SCAN": 0.48, "PBEsol": 0.52, "RPBE": 0.5, "optB86b-vdW": 0.49}, {"member": "Al", "r²SCAN": 0.22, "PBEsol": 0.26, "RPBE": 0.22, "optB86b-vdW": 0.25}, {"member": "Si", "r²SCAN": 0.31, "PBEsol": 0.33, "RPBE": 0.3, "optB86b-vdW": 0.33}, {"member": "K", "r²SCAN": 1.59, "PBEsol": 1.61, "RPBE": 1.48, "optB86b-vdW": 1.51}, {"member": "Ca", "r²SCAN": 0.86, "PBEsol": 0.88, "RPBE": 0.84, "optB86b-vdW": 0.84}, {"member": "Sc", "r²SCAN": 0.37, "PBEsol": 0.4, "RPBE": 0.37, "optB86b-vdW": 0.37}, {"member": "Ti", "r²SCAN": 0.08, "PBEsol": 0.1, "RPBE": 0.1, "optB86b-vdW": 0.1}, {"member": "Co", "r²SCAN": 0.11, "PBEsol": 0.11, "RPBE": 0.1, "optB86b-vdW": 0.11}, {"member": "Ni", "r²SCAN": 0.15, "PBEsol": 0.15, "RPBE": 0.13, "optB86b-vdW": 0.14}, {"member": "Cu", "r²SCAN": 0.23, "PBEsol": 0.25, "RPBE": 0.23, "optB86b-vdW": 0.23}, {"member": "Y", "r²SCAN": 0.93, "PBEsol": 0.95, "RPBE": 0.88, "optB86b-vdW": 0.9}, {"member": "Mo", "r²SCAN": 0.02, "PBEsol": 0.02, "RPBE": 0.01, "optB86b-vdW": 0.02}, {"member": "Rh", "r²SCAN": 0.12, "PBEsol": 0.12, "RPBE": 0.11, "optB86b-vdW": 0.11}, {"member": "Ag", "r²SCAN": 0.43, "PBEsol": 0.43, "RPBE": 0.41, "optB86b-vdW": 0.41}, {"member": "Cd", "r²SCAN": 0.51, "PBEsol": 0.53, "RPBE": 0.5, "optB86b-vdW": 0.51}, {"member": "Sb", "r²SCAN": 0.69, "PBEsol": 0.71, "RPBE": 0.65, "optB86b-vdW": 0.69}, {"member": "Hf", "r²SCAN": 0.35, "PBEsol": 0.38, "RPBE": 0.35, "optB86b-vdW": 0.36}, {"member": "W", "r²SCAN": 0.01, "PBEsol": 0.01, "RPBE": 0.01, "optB86b-vdW": 0.01}, {"member": "Os", "r²SCAN": 0.02, "PBEsol": 0.02, "RPBE": 0.02, "optB86b-vdW": 0.02}, {"member": "Ir", "r²SCAN": 0.11, "PBEsol": 0.1, "RPBE": 0.09, "optB86b-vdW": 0.1}], "agreement": {"margin": 0.05, "PBEsol against r²SCAN": {"on_each_member's_sign": {"agree": 19, "disagree": 0, "too_close_to_tell": 3}, "on_each_pair's_order": {"agree": 204, "disagree": 0, "too_close_to_tell": 27}, "mean_difference": 0.015, "mean_absolute_difference_as_percent_of_the_mean_size": 4.4, "mean_absolute_difference_in_changes_between_members_as_percent_of_their_mean_size": 4.0}, "RPBE against r²SCAN": {"on_each_member's_sign": {"agree": 19, "disagree": 0, "too_close_to_tell": 3}, "on_each_pair's_order": {"agree": 204, "disagree": 0, "too_close_to_tell": 27}, "mean_difference": -0.0132, "mean_absolute_difference_as_percent_of_the_mean_size": 4.6, "mean_absolute_difference_in_changes_between_members_as_percent_of_their_mean_size": 6.6}, "optB86b-vdW against r²SCAN": {"on_each_member's_sign": {"agree": 19, "disagree": 0, "too_close_to_tell": 3}, "on_each_pair's_order": {"agree": 202, "disagree": 0, "too_close_to_tell": 29}, "mean_difference": -0.00273, "mean_absolute_difference_as_percent_of_the_mean_size": 3.8, "mean_absolute_difference_in_changes_between_members_as_percent_of_their_mean_size": 5.9}}}]}